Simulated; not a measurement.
{"material": "amorphous Si₀.₉Ba₀.₁O₁.₉ on 4H-SiC", "family": "amorphous insulators on GaN and silicon carbide", "design": {"channel": "4H-SiC", "host": "Si", "guest": "Ba", "share": 0.1, "nitrogen": 0}, "what": "band alignment of amorphous Si₀.₉Ba₀.₁O₁.₉ on 4H-SiC(0001)", "method": "The line-up is the mean of 10 stacks in r²SCAN, and the insulator's edges are the median of 6 vibrating cells in dielectric-dependent PBE0. All were quenched with the learned potential PET-MAD. The channel's edges are HSE06's, with spin–orbit coupling. The code is our DFT code, but for the channel's lattice and spin–orbit shift and the permittivity, which are VASP's. The interfaces are abrupt, with no interlayer. A stack has a gap if r²SCAN gives it over 0.3 eV at its one k-point. The others are averaged in, and the barriers are unsound if they are the majority. The optical permittivity is from r²SCAN in VASP.", "check_against_measurements": {"summary": "Barriers for holes were compared with 18 photoemission values from three groups, mostly of simple oxides on GaN. A change of insulator within one group's values was 0.63 eV off, against 1.03 eV for predicting no change, but among the metal oxides alone it was hardly better than predicting no change. Barriers for electrons failed the same check (1.6 eV off, no better than no change), and oxynitrides, the interface's own dipole and the other properties are unchecked.", "properties": {"barrier for holes": {"bar": "missed, with an error in a change of 0.63 eV, where 0.5 was allowed and predicting no change gives 1.03", "least_change_taken_as_resolved": "0.65 eV"}}, "failed": {"barrier for electrons": "an error in a change of 1.63 eV, against a bar of 0.50 and 1.60 for predicting no change"}}, "known_limit": "Against 12 measured cases on GaN and SiC, ten of this method's conduction edges were within about 0.8 eV, as often high as low. MgO's was about 3 eV too low, and that of an oxide of Al and Ti 1.5 eV too high. So a change in the barrier for electrons between insulators was no better than predicting none.", "caveats": ["By our own rule, a cell is partly crystallised if its cations' strongest Bragg peak is over half a perfect crystal's. Glassy ones have 0.15 to 0.4 of it, and some lie between.", "The hybrid's gaps of these glasses can miss those of real films by about 2 eV either way. Silica's is 9.9 eV against a measured 8.9 (Afanas'ev and Stesmans, 2000), and MgO's barriers on GaN are 2.3 eV for holes and 0.1 for electrons, against a measured 1.2 and 2.8 (Supardan and colleagues, 2019)."], "against_photoemission": "This very pair wasn't compared. In the check's SiO₂ on 4H-SiC, the insulator's conduction edge over the channel's valence edge is 0.13 eV above one group's measured value, and the barrier for holes is 0.88 eV above one group's measured value. This design may miss by another amount.", "percent_of_stacks_with_a_gap": 80.0, "channel_gap_ev": 3.137, "values": {"electron_barrier_ev": 2.756, "hole_barrier_ev": 2.384, "insulator_gap_ev": 8.278, "density_g_cm3": 2.649, "optical_permittivity": 2.272}, "standard_errors_of_sampling": {"electron_barrier_ev": 0.261, "hole_barrier_ev": 0.25, "insulator_gap_ev": 0.115, "density_g_cm3": 0.033, "optical_permittivity": 0.02}, "partly_crystallised_but_counted_with_the_rest": {"stacks": "0 of 10", "cells_of_the_glass": "0 of 6"}, "definitions": "The barrier for holes is the channel's valence edge less the insulator's, and that for electrons is the insulator's conduction edge less the channel's. By our own rule, the glass's valence edge passes over one filled level for every 20 anions, which in oxides usually puts it 0.2 to 0.7 eV under the highest, and with nitrogen can put it further. Its conduction edge passes over up to as many empty levels that are spread over fewer than ten atoms.", "run_times": ["r²SCAN and HSE06 on the channel's crystal in our DFT code (8 atoms): 8 s on 16 vCPUs (Intel Xeon).", "melt, quench and vibrations of the glass with PET-MAD, 6 runs (113 atoms): 2,093 to 2,197 s each on 4 vCPUs (AMD EPYC).", "r²SCAN relaxation of the glass in our DFT code, 6 runs (113 atoms): 228 to 357 s each on 16 vCPUs (AMD EPYC, Intel Xeon).", "levels of the glass in our DFT code, once with HSE06 and twice with dielectric-dependent PBE0, 6 runs (113 atoms): 229 to 503 s each on 16 vCPUs (AMD EPYC, Intel Xeon).", "melt and quench of the insulator on the channel with PET-MAD, 10 runs (287 atoms): 700 to 5,873 s each on 16 vCPUs (AMD EPYC, Intel Xeon).", "r²SCAN relaxation of the stack in our DFT code, 10 runs (383 atoms): 205 to 491 s each on 16 vCPUs (Intel Xeon)."]}